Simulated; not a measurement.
{"formula": "YRh2", "space_group": "Fd-3m", "property": "relaxed structure and ground state", "method": {"name": "r²SCAN", "program": "VASP 6.6.1", "in_general": "The crystal is relaxed with density functional theory in VASP, a plane-wave PAW code, using r²SCAN, a meta-GGA functional, with spin. DFT starts from a learned potential's guess (PET-MAD or PET-OMat) where that lies near the starting structure, and from the starting structure too where the guess goes far. A few collinear magnetic orders are tried wherever a moment survives, and the relaxation keeps the starting symmetry unless such an order lowers it. All this is at 0 K, for perfectly ordered crystals, without zero-point energy, spin–orbit coupling, a Hubbard U or long-range dispersion forces. VASP gives the energies, forces and stresses, and our own optimiser moves the atoms and the cell, with the stress corrected for the finite cutoff."}, "values": {"volume_Å3_per_atom": 17.57, "density_g_per_cm3": 9.28, "formation_energy_eV_per_atom": -0.775, "cohesive_energy_eV_per_atom": 5.77, "band_gap_eV": 0.0, "magnetic_order": "none"}, "structure": {"origin_choice": 2, "cell": {"a": 7.499}, "sites": [["Y", "8a", 0.125, 0.125, 0.125], ["Rh", "16d", 0.5, 0.5, 0.5]], "relaxed_in": "r²SCAN", "starting_structure": "a measured one from the Crystallography Open Database", "before_relaxation": {"space_group": "Fd-3m", "origin_choice": 2, "cell": {"a": 7.488}, "sites": [["Y", "8a", 0.125, 0.125, 0.125], ["Rh", "16d", 0.5, 0.5, 0.5]]}}, "measured": ["Measured at an unlisted temperature: a = 7.488 Å (Transactions of the American Society for Metals 53, 479, 1961; COD 1537870). The relaxed volume is 0.4% larger."], "notes_on_the_results": {"notes": ["Relaxed YRh₂: space group Fd-3m, 6 atoms in the primitive cell, 17.57 Å³ per atom, 9.28 g/cm³", "Neighbours: Y has 12 Rh at 3.11 Å and 4 Y at 3.25 Å. Rh has 6 Rh at 2.65 Å and 6 Y at 3.11 Å [icosahedron].", "Formation energy: −0.775 eV per atom, from hcp Y (space group P6_3/mmc, ferromagnetic in r²SCAN, unlike the real metal; the moments lower it by about 40 meV per atom) and fcc Rh (space group Fm-3m).", "Cohesive energy: 5.77 eV per atom, from free atoms. The elements' own are Y 4.13, Rh 5.42. These all leave out spin–orbit coupling, which usually lowers a free atom's energy more than a bound one's, and so would probably lower the crystal's cohesive energy by up to about 0.14 eV per atom.", "Magnetism: no moments. No lower state came from starting with parallel spins.", "Band gap (r²SCAN): none, so it is a metal. The density of states at the Fermi level, averaged over about 0.1 eV, is 0.48 per eV per atom."]}, "run_times": {"this_calculation": ["VASP, r²SCAN single point, 4 runs (6 atoms): from 38 s (6×6×6 k-mesh, light settings) to 82 s (432 k-points) on 4 vCPUs (AMD EPYC), summing to 4.2 min.", "The learned potential PET-OMat, finite-difference Hessian to precondition DFT's relaxation (6 atoms): 11 s on 4 vCPUs (AMD EPYC).", "VASP, r²SCAN relaxation (6 atoms, 6×6×6 k-mesh, 2 steps): 2.2 min on 4 vCPUs (AMD EPYC).", "VASP, r²SCAN single point with band energies (6 atoms, 432 k-points, bands at 45 k-points): 2.5 min on 4 vCPUs (AMD EPYC).", "Together these used 37 vCPU-minutes."]}}